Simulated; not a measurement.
{"formula": "Sr3Pd7B2", "space_group": "R-3m", "property": "electric field gradients and quadrupole couplings", "method": {"name": "r²SCAN", "program": "our DFT code", "known_error": "In our tests on 74 crystals, 83 quadrupole couplings of various elements lay typically 10% from the measured ones, and within 25% four times in five, though small ones can be far off."}, "notes": ["The gradients are for atoms at rest. Vzz is the tensor's principal value of largest size. A coupling is the size of eQVzz/h, for the isotope's tabulated quadrupole moment Q (Stone, IAEA, INDC(NDS)-0833, 2021). A site's number counts its element's sites in the structure's order."], "caution": "Some of these results are doubtful; see the notes after them.", "structure": {"cell": {"a": 5.605, "c": 23.296}, "sites": [["Sr", "3a", 0, 0, 0], ["Sr", "6c", 0, 0, 0.1442], ["Pd", "3b", 0, 0, 0.5], ["Pd", "18h", 0.1654, 0.8346, 0.3962], ["B", "6c", 0, 0, 0.3314]], "relaxed_in": "r²SCAN", "starting_structure": "a calculated one, made by putting other elements into a structure from the Materials Project or the Crystallography Open Database and relaxing it with the learned potential PET-OMat"}, "values": {"sites": {"Sr1": {"Vzz_1e21_V_per_m2": 12.0, "asymmetry": 0.0, "isotope": "87Sr", "quadrupole_coupling_size_MHz": 88.6, "highest_NQR_line_MHz": 14.8}, "Sr2": {"Vzz_1e21_V_per_m2": -1.35, "asymmetry": 0.0, "isotope": "87Sr", "quadrupole_coupling_size_MHz": 9.98, "highest_NQR_line_MHz": 1.66}, "Pd1": {"Vzz_1e21_V_per_m2": -12.7, "asymmetry": 0.0, "isotope": "105Pd", "quadrupole_coupling_size_MHz": 202, "highest_NQR_line_MHz": 60.7}, "Pd2": {"Vzz_1e21_V_per_m2": -9.44, "asymmetry": 0.82, "isotope": "105Pd", "quadrupole_coupling_size_MHz": 151, "highest_NQR_line_MHz": 41.0}, "B": {"Vzz_1e21_V_per_m2": -0.47, "asymmetry": 0.0, "Vzz_axis": "along c", "isotope": "11B", "quadrupole_coupling_size_MHz": 0.463, "highest_NQR_line_MHz": 0.232}}}, "ground_state": {"method": "r²SCAN", "program": "our DFT code", "energy_above_hull_meV_per_atom": 3, "magnetic_order": "none"}, "notes_on_the_results": {"notes": ["By Löwdin's projections, B's p orbital along the axis of Vzz holds 0.90 electrons, and the two across it 0.78 each on average. These counts move charge from anions to cations, so they compare only between sites with like neighbours, and to about 0.03 electron. In our tests an imbalance of under 0.2 electron followed the gradient poorly.", "The gradient at Pd1 and Pd2 is what is left of large parts that cancel. In our repeats of gradients over 0.3 × 10²¹ V/m² that passed our other checks, our DFT code's and VASP's sizes differed by over a quarter at 3 of 36 sites of Pd and 12 of 55 of Pt.", "At Sr1, Sr2, Pd1 and Pd2, a coarser mesh of k-points may change the gradient by up to a quarter, or by 0.04 × 10²¹ V/m² where it is small.", "Where the asymmetry is near 1, Vzz's sign and axis say little."]}, "run_times": {"this_property": ["Our DFT code, r²SCAN single point with electric field gradients (12 atoms, 1,323 k-points): 12 s on 16 vCPUs (AMD EPYC).", "Our DFT code, r²SCAN single point with electric field gradients (12 atoms, 500 k-points): 19 s on 4 vCPUs (AMD EPYC).", "Our DFT code, r²SCAN single point (12 atoms, 500 k-points): 32 s on 4 vCPUs (AMD EPYC).", "Together these used 6.6 vCPU-minutes."]}}